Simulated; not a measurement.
{"material": "amorphous Co₅₀Fe₂₁Zr₁₇Nb₁₂", "nominal_atomic_percent": {"Co": 50.0, "Fe": 21.0, "Nb": 12.0, "Zr": 17.0}, "how_its_cells_were_made": "The learned potential PET-OMat-S 1.0 cooled 4 melts of about 100 atoms (starting temperature 1800 to 2000 K) at 14 to 16 K/ps, with its pressure corrected to DFT's, to 45% of their starting temperature, and then to 300 K in a few ps. VASP, in r²SCAN at one k-point, with collinear spin from a ferromagnetic start, then relaxed each glass's atoms and volume at 0 K. So fast a quench leaves more disorder than a real glass has, and the composition may really crystallise or unmix.", "cell": "Number 2 of 4. One cell's values scatter about the glass's.", "atoms_in_the_cell": {"Co": 50, "Fe": 21, "Nb": 12, "Zr": 17}, "structure": {"method": "A learned potential's quench, relaxed in r²SCAN by VASP.", "cubic_cell_side_angstrom": 11.151, "positions_angstrom": {"Co": [[9.85, 2.0, 2.62], [9.81, 4.88, 8.05], [10.9, 3.38, 6.68], [5.62, 1.42, 8.91], [11.04, 3.99, 1.58], [2.54, 1.51, 3.54], [0.27, 0.93, 4.29], [10.81, 1.07, 6.69], [6.07, 11.07, 10.76], [6.23, 0.59, 6.72], [5.86, 5.97, 10.01], [1.32, 3.2, 10.96], [5.13, 7.15, 0.66], [7.77, 6.08, 3.22], [8.69, 6.71, 7.28], [8.53, 3.81, 9.71], [4.32, 7.94, 7.04], [9.04, 8.06, 2.64], [6.01, 3.68, 9.47], [6.36, 7.48, 8.18], [7.49, 1.86, 10.41], [6.69, 8.12, 3.69], [9.08, 8.45, 0.16], [2.8, 4.52, 4.18], [1.31, 5.73, 0.38], [4.28, 1.54, 5.19], [4.78, 0.25, 1.66], [3.63, 2.88, 9.06], [6.63, 9.14, 6.3], [2.87, 9.84, 8.04], [7.11, 4.94, 7.88], [6.6, 2.33, 4.99], [10.57, 4.65, 10.38], [8.28, 9.99, 4.18], [5.23, 2.17, 0.1], [10.2, 5.96, 3.55], [9.91, 0.42, 8.86], [6.7, 4.09, 3.63], [3.32, 6.23, 5.61], [0.07, 8.03, 4.1], [3.42, 10.45, 3.99], [7.43, 11.1, 8.76], [8.52, 10.71, 6.52], [3.05, 1.94, 0.86], [2.27, 3.81, 2.05], [10.82, 8.17, 6.84], [5.39, 9.89, 8.47], [6.66, 8.6, 10.26], [4.56, 8.32, 4.71], [8.42, 10.81, 10.89]], "Fe": [[5.49, 3.0, 7.13], [2.47, 8.03, 3.36], [7.29, 7.04, 1.14], [1.97, 0.29, 5.91], [2.09, 7.42, 7.86], [4.39, 10.22, 6.2], [0.88, 1.66, 1.83], [4.58, 8.89, 2.45], [1.35, 5.9, 2.79], [4.87, 4.08, 5.16], [0.99, 0.98, 10.56], [10.72, 2.64, 8.94], [1.49, 1.33, 8.27], [8.88, 4.0, 2.76], [4.53, 9.39, 0.14], [0.49, 10.04, 8.02], [1.14, 10.13, 3.71], [10.6, 10.11, 5.48], [2.85, 7.5, 0.98], [1.93, 9.01, 10.14], [3.84, 0.97, 7.45]], "Nb": [[3.94, 7.56, 9.57], [4.35, 5.28, 7.87], [8.24, 6.34, 9.8], [9.76, 6.04, 1.08], [10.79, 10.07, 10.66], [2.02, 8.82, 5.81], [8.91, 7.79, 5.16], [0.37, 8.13, 1.48], [9.87, 2.06, 0.14], [8.88, 1.31, 4.75], [4.69, 2.8, 2.69], [7.02, 9.51, 1.54]], "Zr": [[0.55, 5.96, 5.9], [8.64, 4.5, 5.53], [8.19, 2.25, 7.66], [9.91, 10.59, 2.35], [3.51, 0.32, 10.02], [6.01, 10.89, 4.14], [8.74, 9.02, 8.44], [11.08, 7.25, 9.43], [0.26, 3.48, 4.08], [4.62, 6.04, 2.9], [6.2, 6.41, 5.73], [1.55, 4.69, 8.82], [3.81, 4.61, 0.01], [2.3, 10.4, 1.44], [2.47, 3.1, 6.33], [6.96, 4.34, 0.81], [7.35, 1.42, 1.93]]}}, "density": {"method": "The volume that VASP's r²SCAN gave after the learned potential's quench.", "known_error": "Against 31 measured amorphous metals it was 3% high on average, and its root-mean-square error in a change was 9%.", "g_per_cm3": 8.12}}